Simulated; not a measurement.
{"reaction": "AlCl3(NH3) → AlCl3 + NH3", "what": "Loss of NH3 from amminetrichloroaluminium as a neutral molecule, in the gas", "ligands": {"NH3": "ammine"}, "about": "Each species is calculated as one uncharged molecule in vacuum, in its lowest form found, whatever its form in a real solid, liquid or vapour. Molecules are chosen to fill series, and some have never been made.", "series": ["Loss of NH3 from MCl3(NH3) as a neutral molecule, in the gas", "Loss of L from AlCl3L as a neutral molecule, in the gas", "Loss of NH3 from Al(NH3)Z3 as a neutral molecule, in the gas"], "method": {"program": "The DFT code, in Gaussian basis sets, with all electrons and scalar relativity (X2C).", "structures": "Shapes, conformers and spins were searched with the learned potential OrbMol-v2. The lowest few of each spin were then relaxed in PBE0-D3(BJ), which also gave the harmonic vibrations. That used x2c-TZVPPall on C and H, and the energies' basis on other atoms.", "energies": "Single points on those structures, each with a search for lower electronic states, in x2c-TZVPPall (quadruple zeta from K on) with added diffuse functions, and with no counterpoise correction. Open shells are unrestricted, and so is a singlet where that lowers it. Each species has the spin that is lowest in ωB97M-V, which is the main method. ωB97M(2) is a double hybrid.", "CCSD(T)": "On restricted Hartree–Fock orbitals, in x2c-TZVPPall, plus MP2's change on going to x2c-QZVPPall with added diffuse functions. Hf to Hg instead have cc-pwCVTZ-PP and cc-pwCVQZ-PP, with core potentials. The valence is correlated, with any shells just under it, and the rest is frozen. It isn't extrapolated to a complete basis.", "thermal_terms": "An ideal gas at 1 bar, of rigid rotors with PBE0-D3(BJ)'s unscaled harmonic vibrations. The entropy of modes under about 100 cm⁻¹ is damped by Grimme's formula. Only one conformer counts, so entropies and free energies of floppy molecules are rough. All the methods share these terms, and the spin–orbit shift.", "charges_and_bond_orders": "Intrinsic charges and spin populations come from the DFT code's own form of intrinsic atomic orbitals, and bond orders are Wiberg–Mayer indices in similar orbitals.", "spin_orbit_coupling": "Only degenerate radicals' first-order lowering is counted, from their PBE0 orbitals, or for a free atom from the DFT code's built-in PBE atom."}, "check_against_measurements": "On 25 measured binding enthalpies of neutral ligands (mostly CO on transition metals, and amines and ethers on group 13), ωB97M-V is off by a mean of 13 kJ/mol (12%), and misses the marks that were set beforehand. Its changes between like molecules are 52% off, and 23 of the 27 clear ones have the right sign. The other methods' mean errors are PBE0-D3(BJ) 14% (a miss), r²SCAN-D4 17% (a miss), ωB97M(2) 27% (a miss), CCSD(T) 9.9% on 18. CCSD(T)'s leaves out 2 cases with a free Cu atom or opposed spins, withheld by a rule made after this check showed that such values can be far off.", "check_of_the_search": "Of 139 random reactions that were searched again, with 2.5 times the effort and other random starts, 0 of 263 species and 2 of 32 saddles came out over 4 kJ/mol lower. The largest fall in a barrier was 41 kJ/mol (13%). The reaction enthalpies moved by a mean of 0.1 kJ/mol (0.04%). That leaves out 1 whose repeat hadn't ended.", "products_less_reactants": {"enthalpy_at_298_K_kJ_per_mol": {"ωB97M-V": 154.6, "PBE0-D3(BJ)": 157.8, "r²SCAN-D4": 157.4, "ωB97M(2)": 155.3, "CCSD(T)": 153.7}, "agreement": "The 5 values agree on its sign. They span 4 kJ/mol, or 3% of ωB97M-V's.", "its_parts_kJ_per_mol": {"ωB97M-V electronic energy": 164.8, "spin–orbit shift": 0.0, "PBE0-D3(BJ) zero-point energy": -13.1, "heating to 298 K": 2.9}, "PBE0-D3(BJ)_entropy_at_298_K_J_per_mol_K": 137, "ωB97M-V_Gibbs_energy_at_1_bar_kJ_per_mol": {"298 K": 114, "500 K": 85, "700 K": 57}, "D3(BJ)_dispersion's_part_of_PBE0's_value_kJ_per_mol": 9.2}, "the_broken_bond_in_PBE0-D3(BJ)": {"ligand": "NH3", "distances_Å": {"Al–N": 1.994}, "bond_order": 0.41, "relaxed_force_constant_N_per_m": 146, "ligand's_intrinsic_charge_e": 0.26, "ligand's_Bader_charge_e": 0.04, "electronic_energy_to_part_the_unrelaxed_fragments_kJ_per_mol": 196, "their_relaxation_afterwards_kJ_per_mol": {"the rest": -28, "the ligand": 0}}, "ceilings_on_the_rate": {"method": "A rough ceiling, as no path was searched: the equilibrium constant, times the rate at which the two products would rejoin if every collision of hard spheres 5 Å across did so, and at most kT/h. A barrier to rejoining, a change of spin or the need to line up makes the real rate lower, perhaps by powers of ten. It's the forward rate alone, in the high-pressure limit, so a small molecule at a reactor's pressure can be far slower, and a surface far faster. The rates aren't checked against measurements, and an error of 10 kJ/mol changes one 8-fold at 300 °C. The methods share their entropies, whose error can be tenfold too, and isn't in the spread.", "200 °C": {"log10_of_the_rate_per_s": {"ωB97M-V": 0.2, "PBE0-D3(BJ)": -0.2, "r²SCAN-D4": -0.1, "ωB97M(2)": 0.1, "CCSD(T)": 0.3}, "spread_across_methods_in_powers_of_ten": 0.4, "in_ωB97M-V": {"set_by": "the products' parting", "ΔH_kJ_per_mol": 153, "log10_of_the_prefactor_of_exp(−ΔH/RT)_per_s": 17.1}}, "300 °C": {"log10_of_the_rate_per_s": {"ωB97M-V": 3.2, "PBE0-D3(BJ)": 2.9, "r²SCAN-D4": 2.9, "ωB97M(2)": 3.1, "CCSD(T)": 3.2}, "spread_across_methods_in_powers_of_ten": 0.4, "in_ωB97M-V": {"set_by": "the products' parting", "ΔH_kJ_per_mol": 152, "log10_of_the_prefactor_of_exp(−ΔH/RT)_per_s": 17.0}}, "400 °C": {"log10_of_the_rate_per_s": {"ωB97M-V": 5.2, "PBE0-D3(BJ)": 5.0, "r²SCAN-D4": 5.0, "ωB97M(2)": 5.2, "CCSD(T)": 5.3}, "spread_across_methods_in_powers_of_ten": 0.3, "in_ωB97M-V": {"set_by": "the products' parting", "ΔH_kJ_per_mol": 151, "log10_of_the_prefactor_of_exp(−ΔH/RT)_per_s": 16.9}}}, "species": [{"species": "AlCl3(NH3)", "name": "amminetrichloroaluminium", "formula": "H3AlCl3N", "spin": "singlet", "starts_relaxed": {"by the learned potential": 32, "by DFT, until clearly higher": 4}, "in_PBE0-D3(BJ)": {"bonds_to_the_centre": [{"ligand": "Cl", "count": 3, "distances_Å": {"Al–Cl": 2.111}, "bond_order": 0.85, "relaxed_force_constant_N_per_m": 233, "ligand's_intrinsic_charge_e": -0.42}, {"ligand": "NH3", "count": 1, "distances_Å": {"Al–N": 1.994}, "bond_order": 0.41, "relaxed_force_constant_N_per_m": 146, "ligand's_intrinsic_charge_e": 0.26}], "angles_degrees": {"Cl–Al–Cl": [116], "Cl–Al–N": [101]}, "centre's_charge_e": {"intrinsic": 0.99, "Bader": 2.44}, "dipole_moment_D": 6.13, "highest_filled_level_eV": -8.55, "orbital_gap_eV": 7.36, "zero_point_energy_kJ_per_mol": 116.3, "entropy_at_298_K_J_per_mol_K": 368, "strongest_harmonic_infrared_bands_[cm⁻¹,km/mol]": [[543, 197], [713, 225], [1289, 214], [1642, 61], [3597, 97]], "atoms_Å": "Al 0.000 0.000 0.000; Cl 0.799 -0.397 -1.913; Cl -1.983 0.719 0.060; Cl 0.570 -1.316 1.548; N 1.014 1.642 0.503; H 0.749 1.963 1.429; H 0.835 2.395 -0.153; H 2.014 1.462 0.509"}}, {"species": "AlCl3", "name": "aluminium trichloride", "formula": "AlCl3", "spin": "singlet", "starts_relaxed": {"by the learned potential": 16, "by DFT, until clearly higher": 3}, "in_PBE0-D3(BJ)": {"bonds_to_the_centre": [{"ligand": "Cl", "count": 3, "distances_Å": {"Al–Cl": 2.068}, "bond_order": 0.96, "relaxed_force_constant_N_per_m": 283, "ligand's_intrinsic_charge_e": -0.35}], "angles_degrees": {"Cl–Al–Cl": [120]}, "centre's_charge_e": {"intrinsic": 1.05, "Bader": 2.4}, "dipole_moment_D": 0.0, "highest_filled_level_eV": -9.4, "orbital_gap_eV": 7.9, "zero_point_energy_kJ_per_mol": 12.7, "entropy_at_298_K_J_per_mol_K": 313, "strongest_harmonic_infrared_bands_[cm⁻¹,km/mol]": [[143, 14], [202, 31], [624, 345]], "atoms_Å": "Al 0.000 0.000 0.000; Cl 0.428 1.221 -1.613; Cl 1.444 -0.356 1.436; Cl -1.870 -0.864 0.178"}}, {"species": "NH3", "name": "ammonia", "formula": "H3N", "smiles": "N", "spin": "singlet"}], "run_times": ["search over shapes, conformers and spins, with the learned potential OrbMol-v2, 3 runs (4 to 8 atoms): 11 to 46 s each on 4 vCPUs (AMD EPYC).", "PBE0-D3(BJ) relaxations and vibrations, in the DFT code, 3 runs (4 to 8 atoms): 7 to 218 s each on 4 vCPUs (AMD EPYC).", "single points in four functionals, with PBE0's charges and bond orders, in the DFT code, 3 runs (4 to 8 atoms): 15 to 62 s each on 4 vCPUs (AMD EPYC).", "CCSD(T) in a triple-zeta basis, and MP2 in a quadruple-zeta one, in the DFT code, 2 runs (4 to 8 atoms): 6 to 36 s each on 8 vCPUs (AMD EPYC).", "CCSD(T) in a triple-zeta basis, and MP2 in a quadruple-zeta one, in the DFT code (4 atoms): 3 s on 4 vCPUs (AMD EPYC).", "PBE0-D3(BJ) single points of the two unrelaxed fragments, in the DFT code (4 atoms): 8 s on 4 vCPUs (AMD EPYC)."]}